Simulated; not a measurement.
{"material": "InBi on 4H-SiC(0001)", "family": "contacts to silicon carbide", "design": {"semiconductor": "4H-SiC", "face": "(0001)", "contact": "InBi"}, "name": "InBi on 4H-SiC(0001)", "semiconductor": "4H-SiC", "semiconductor_face": "(0001)", "contact": "InBi", "contact_structure": "relaxed from COD 9008957", "contact_space_group": "P4/nmm", "spin": "none, so any magnetic order is left out", "terminating_element": null, "segregated_element": null, "method": "Periodic cells of alternating semiconductor and contact, each with two interfaces and its own orientation of the contact, which takes the strain. The learned potential PET-MAD chose each cell's endings and arrangement. Our DFT code then relaxed all but the semiconductor's middle in r²SCAN (PAW, 480 eV). A barrier joins r²SCAN's Fermi level to the bulk's HSE06 band edges through the electrostatic potential in that middle, with spin–orbit coupling in the valence edge. It is the named face's, and the interface energy is the mean of that face's and the opposite one's. The interface energy is against the bulk semiconductor and the strained contact, whose strain energy is the learned potential's, at the chemical potentials given, which are in the middle of any range that is left free, and against the pure element for any added atoms. That with no reservoir has each cell at the potentials that favour it least, of those that the two crystals allow. A relaxation has settled once its forces are under 0.12 eV/Å and the next step promises under 0.03 eV, or once they are under 0.35 eV/Å and two steps have gained under 0.03 eV.", "check_against_measurements": {"summary": "This method failed its comparison with measurements on such contacts. Against 8 published barriers of cleanly laid or reacted contacts on bare 6H-SiC, it was 0.39 eV off (root mean square), and 0.18 eV too high on average. Seven more, on oxygen-covered 3C-SiC, were 0.71 eV too low. Over all 15, the difference between two contacts was 0.51 eV off, which is worse than the 0.41 eV of predicting none, and had the right sign in only 12 of 23 pairs that differ by 0.2 eV or more. Most compounds, and interface energies, are unchecked. The calculated gaps are 0.11 to 0.14 eV under the measured ones in Hara's thesis (Kyoto University). So these values are this method's, and aren't known to be a real contact's.", "properties": {}}, "notes": ["with one cell, the barrier is that of the arrangement found, and another search could give a different one", "on this polar face the barrier is rough, as the potential's slope in the semiconductor's middle is followed in a straight line to the face", "every interface is clean and at 0 K; the search lets the outer 3 to 4 Å of each crystal mix, which for a reactive metal can take up most or all of the contact, as that may be only 11 Å thick", "the search is short and can miss the lowest arrangement, and the barriers have no image lowering or band bending", "the k-mesh is shifted to leave out the zone's centre, so states at a band's very edge aren't sampled; a negative barrier means that the Fermi level lies in the band, and its size is rough", "VASP supplied the band edges' small steps from the k-mesh to the true extrema, and the spin–orbit shift", "the search could add or remove outer atoms, so the element that meets the contact needn't be the one that usually ends this face"], "electron_barrier_eV": 1.24, "hole_barrier_eV": 1.9, "hse06_band_gap_eV": 3.14, "interface_energy_J_per_m2": 2.01, "interface_energy_with_no_reservoir_J_per_m2": 2.07, "values_are": "means over the cells", "cells_without_a_result": 0, "barrier_standard_error_eV": 0.27, "barrier_standard_error_is": "from the 0.27 eV by which such a contact's cells usually scatter", "chemical_potentials_against_the_elements_eV": {"Si": -0.36, "C": -0.36, "In": -0.03, "Bi": -0.03}, "cells": [{"contact_face": "(100)", "contact_strains_percent": [-0.3, -5.1], "area_angstrom2": 49.2, "formula": "C54Bi14In16Si55", "electron_barrier_eV": 1.24, "hole_barrier_eV": 1.9, "interface_energy_J_per_m2": 2.01, "rough_electron_barrier_at_the_opposite_face_eV": 2.22, "k_mesh": [6, 4, 1], "largest_force_eV_per_angstrom": 0.116, "relaxation_settled": true, "thickest_mixed_layer_angstrom": 0.0, "contact_atoms": 30, "contact_atoms_over_3.6_angstrom_from_the_semiconductors": 20, "structure_from_the_learned_potential": {"lattice_angstrom": [[0.0, 5.327, 0.0], [-9.227, 0.0, 0.0], [-4.244, -0.808, 41.849]], "species": ["Bi", "Bi", "In", "In", "Bi", "In", "In", "Bi", "In", "Si", "C", "C", "C", "C", "C", "C", "Si", "Si", "Si", "Si", "Si", "Si", "C", "C", "C", "C", "C", "C", "Si", "Si", "Si", "Si", "Si", "Si", "C", "C", "C", "C", "C", "C", "Si", "Si", "Si", "Si", "Si", "Si", "C", "C", "C", "C", "C", "C", "Si", "Si", "Si", "Si", "Si", "Si", "C", "C", "C", "C", "C", "C", "Si", "Si", "Si", "Si", "Si", "Si", "C", "C", "C", "C", "C", "C", "Si", "Si", "Si", "Si", "Si", "Si", "C", "C", "C", "C", "C", "C", "Si", "Si", "Si", "Si", "Si", "Si", "C", "C", "C", "C", "C", "C", "Si", "Si", "Si", "Si", "Si", "Si", "C", "C", "C", "C", "C", "C", "Si", "Si", "Si", "Si", "Si", "Si", "In", "In", "Bi", "Bi", "In", "In", "In", "Bi", "Bi", "In", "In", "Bi", "Bi", "Bi", "Bi", "In", "In", "In", "In", "Bi", "Bi"], "cartesian_positions_angstrom": [[-4.282, 2.572, -16.058], [-8.892, 2.708, -15.786], [-6.5, 4.658, -15.608], [-2.076, 4.699, -15.579], [-4.652, 2.652, -12.706], [-6.413, 0.053, -12.713], [-3.014, 5.33, -12.713], [-1.375, 2.632, -12.671], [-7.696, 2.701, -12.612], [-9.212, -0.0, -12.256], [-3.072, 5.323, -10.396], [-6.164, 5.327, -10.391], [-9.23, 5.329, -10.374], [-4.619, 2.658, -10.359], [-1.532, 2.659, -10.338], [-7.696, 2.664, -10.324], [-4.62, 4.45, -9.822], [-3.081, 1.759, -9.797], [-6.164, 1.765, -9.788], [-1.557, 4.444, -9.78], [-7.675, 4.431, -9.771], [-9.214, 1.786, -9.754], [-4.615, 4.439, -7.894], [-3.077, 1.771, -7.884], [-1.539, 4.44, -7.877], [-6.15, 1.771, -7.873], [-7.692, 4.442, -7.868], [-9.228, 1.77, -7.859], [-3.081, 3.549, -7.261], [-6.148, 3.55, -7.256], [-4.614, 0.882, -7.256], [-1.542, 0.886, -7.247], [-9.228, 3.551, -7.247], [-7.684, 0.887, -7.242], [-9.228, 3.552, -5.347], [-1.539, 0.887, -5.347], [-6.15, 3.551, -5.351], [-7.689, 0.888, -5.343], [-3.077, 3.551, -5.354], [-4.612, 0.887, -5.351], [-7.688, 4.438, -4.73], [-9.228, 1.776, -4.729], [-4.614, 4.439, -4.732], [-6.15, 1.775, -4.73], [-1.54, 4.439, -4.73], [-3.077, 1.776, -4.731], [-7.69, 4.44, -2.836], [-9.227, 1.776, -2.836], [-4.614, 4.44, -2.836], [-6.152, 1.776, -2.836], [-1.538, 4.44, -2.836], [-3.076, 1.776, -2.836], [-6.152, 5.327, -2.205], [-7.69, 2.664, -2.205], [-3.076, 5.327, -2.205], [-4.614, 2.664, -2.205], [0.0, 0.0, -2.205], [-1.538, 2.664, -2.205], [-6.152, 5.327, -0.312], [-7.69, 2.664, -0.312], [-3.076, 5.327, -0.312], [-4.614, 2.664, -0.312], [0.0, 0.0, -0.312], [-1.538, 2.664, -0.312], [-7.69, 4.44, 0.312], [-9.227, 1.776, 0.312], [-4.614, 4.44, 0.312], [-6.152, 1.776, 0.312], [-1.538, 4.44, 0.312], [-3.076, 1.776, 0.312], [-7.69, 4.44, 2.199], [-9.227, 1.776, 2.199], [-4.614, 4.44, 2.199], [-6.152, 1.776, 2.199], [-1.538, 4.44, 2.199], [-3.076, 1.776, 2.199], [-9.227, 3.552, 2.83], [-1.538, 0.888, 2.83], [-6.152, 3.552, 2.83], [-7.69, 0.888, 2.83], [-3.076, 3.552, 2.83], [-4.614, 0.888, 2.83], [-9.228, 3.552, 4.731], [-1.538, 0.887, 4.732], [-6.151, 3.556, 4.728], [-7.691, 0.89, 4.729], [-3.074, 3.552, 4.731], [-4.612, 0.89, 4.729], [-7.69, 4.441, 5.346], [-9.229, 1.776, 5.351], [-4.612, 4.442, 5.346], [-6.152, 1.779, 5.342], [-1.538, 4.439, 5.353], [-3.075, 1.776, 5.35], [-6.151, 1.78, 7.235], [-4.612, 4.444, 7.241], [-7.69, 4.442, 7.241], [-0.001, 1.775, 7.25], [-1.538, 4.438, 7.251], [-3.074, 1.777, 7.249], [-6.152, 0.008, 7.859], [-7.685, 2.666, 7.864], [-4.618, 2.667, 7.862], [0.0, -0.002, 7.876], [-3.075, 5.327, 7.876], [-1.537, 2.666, 7.88], [-6.153, 0.01, 9.751], [-4.622, 2.666, 9.76], [-7.682, 2.666, 9.763], [-3.079, -0.003, 9.78], [-9.228, 5.323, 9.781], [-1.538, 2.664, 9.796], [-6.151, 1.771, 10.421], [-4.633, 4.439, 10.392], [-9.212, 1.776, 10.388], [-3.092, 1.777, 10.388], [-7.673, 4.439, 10.394], [-1.54, 4.444, 10.442], [-4.71, 4.447, 13.067], [-7.583, 4.451, 13.072], [-9.015, 1.772, 13.089], [-3.277, 1.772, 13.091], [-1.533, 4.493, 13.19], [-6.171, 3.896, 15.837], [-1.554, 3.892, 16.073], [-3.898, 1.906, 16.45], [-8.469, 1.906, 16.465], [-3.851, 3.758, 18.771], [-8.472, 3.769, 18.772], [-6.14, 0.451, 18.383], [-1.524, 0.493, 18.541], [-3.966, 1.814, 21.223], [-8.551, 1.845, 21.193], [-6.217, 3.941, 21.102], [-1.631, 3.895, 21.134], [-3.9, 3.706, 23.659], [-8.508, 3.777, 23.574], [-6.167, 0.461, 23.685], [-1.614, 0.458, 23.695]]}, "structure_relaxed_in_r2scan": {"lattice_angstrom": [[0.0, 5.327, 0.0], [-9.227, 0.0, 0.0], [-4.198, -0.755, 42.007]], "species": ["Bi", "Bi", "In", "In", "Bi", "In", "In", "Bi", "In", "Si", "C", "C", "C", "C", "C", "C", "Si", "Si", "Si", "Si", "Si", "Si", "C", "C", "C", "C", "C", "C", "Si", "Si", "Si", "Si", "Si", "Si", "C", "C", "C", "C", "C", "C", "Si", "Si", "Si", "Si", "Si", "Si", "C", "C", "C", "C", "C", "C", "Si", "Si", "Si", "Si", "Si", "Si", "C", "C", "C", "C", "C", "C", "Si", "Si", "Si", "Si", "Si", "Si", "C", "C", "C", "C", "C", "C", "Si", "Si", "Si", "Si", "Si", "Si", "C", "C", "C", "C", "C", "C", "Si", "Si", "Si", "Si", "Si", "Si", "C", "C", "C", "C", "C", "C", "Si", "Si", "Si", "Si", "Si", "Si", "C", "C", "C", "C", "C", "C", "Si", "Si", "Si", "Si", "Si", "Si", "In", "In", "Bi", "Bi", "In", "In", "In", "Bi", "Bi", "In", "In", "Bi", "Bi", "Bi", "Bi", "In", "In", "In", "In", "Bi", "Bi"], "cartesian_positions_angstrom": [[-4.376, 2.646, -16.155], [-8.885, 2.801, -15.871], [-6.533, 4.719, -15.608], [-2.132, 4.662, -15.648], [-4.709, 2.658, -12.71], [-6.349, 0.012, -12.655], [-2.987, 5.319, -12.688], [-1.347, 2.623, -12.663], [-7.702, 2.667, -12.53], [-9.174, 0.003, -12.217], [-3.069, 5.319, -10.397], [-6.16, 5.327, -10.372], [-9.219, 5.329, -10.36], [-4.624, 2.657, -10.371], [-1.523, 2.657, -10.349], [-7.688, 2.665, -10.299], [-4.616, 4.448, -9.808], [-3.08, 1.758, -9.802], [-6.158, 1.764, -9.766], [-1.551, 4.442, -9.771], [-7.667, 4.432, -9.743], [-9.21, 1.784, -9.732], [-4.612, 4.437, -7.892], [-3.074, 1.774, -7.891], [-1.536, 4.438, -7.877], [-6.146, 1.772, -7.866], [-7.688, 4.445, -7.856], [-9.228, 1.772, -7.852], [-3.078, 3.549, -7.259], [-6.146, 3.551, -7.248], [-4.61, 0.882, -7.255], [-1.542, 0.886, -7.246], [-9.226, 3.553, -7.239], [-7.683, 0.889, -7.233], [-9.228, 3.552, -5.344], [-1.54, 0.886, -5.348], [-6.149, 3.552, -5.349], [-7.687, 0.889, -5.34], [-3.075, 3.549, -5.356], [-4.61, 0.884, -5.353], [-7.688, 4.439, -4.726], [-9.228, 1.775, -4.726], [-4.611, 4.438, -4.729], [-6.147, 1.776, -4.728], [-1.54, 4.438, -4.728], [-3.076, 1.775, -4.729], [-7.69, 4.44, -2.836], [-9.227, 1.776, -2.836], [-4.614, 4.44, -2.836], [-6.152, 1.776, -2.836], [-1.538, 4.44, -2.836], [-3.076, 1.776, -2.836], [-6.152, 5.327, -2.205], [-7.69, 2.664, -2.205], [-3.076, 5.327, -2.205], [-4.614, 2.664, -2.205], [0.0, 0.0, -2.205], [-1.538, 2.664, -2.205], [-6.152, 5.327, -0.312], [-7.69, 2.664, -0.312], [-3.076, 5.327, -0.312], [-4.614, 2.664, -0.312], [0.0, 0.0, -0.312], [-1.538, 2.664, -0.312], [-7.69, 4.44, 0.312], [-9.227, 1.776, 0.312], [-4.614, 4.44, 0.312], [-6.152, 1.776, 0.312], [-1.538, 4.44, 0.312], [-3.076, 1.776, 0.312], [-7.69, 4.44, 2.199], [-9.227, 1.776, 2.199], [-4.614, 4.44, 2.199], [-6.152, 1.776, 2.199], [-1.538, 4.44, 2.199], [-3.076, 1.776, 2.199], [-9.227, 3.552, 2.83], [-1.538, 0.888, 2.83], [-6.152, 3.552, 2.83], [-7.69, 0.888, 2.83], [-3.076, 3.552, 2.83], [-4.614, 0.888, 2.83], [-9.228, 3.549, 4.729], [-1.538, 0.886, 4.73], [-6.152, 3.551, 4.726], [-7.69, 0.887, 4.727], [-3.077, 3.549, 4.729], [-4.613, 0.887, 4.727], [-7.69, 4.439, 5.344], [-9.228, 1.773, 5.348], [-4.614, 4.439, 5.345], [-6.152, 1.775, 5.341], [-1.539, 4.437, 5.348], [-3.076, 1.774, 5.348], [-6.152, 1.774, 7.232], [-4.614, 4.439, 7.239], [-7.691, 4.439, 7.238], [-0.001, 1.772, 7.245], [-1.539, 4.435, 7.244], [-3.076, 1.773, 7.246], [-6.153, 0.001, 7.859], [-7.686, 2.662, 7.857], [-4.619, 2.662, 7.858], [-0.003, -0.006, 7.871], [-3.075, 5.322, 7.872], [-1.539, 2.662, 7.876], [-6.154, -0.005, 9.766], [-4.624, 2.66, 9.766], [-7.683, 2.659, 9.765], [-3.078, -0.012, 9.778], [-9.23, 5.315, 9.776], [-1.541, 2.656, 9.788], [-6.154, 1.763, 10.384], [-4.622, 4.431, 10.4], [-9.219, 1.764, 10.376], [-3.089, 1.765, 10.379], [-7.687, 4.431, 10.398], [-1.54, 4.432, 10.436], [-4.724, 4.418, 13.053], [-7.586, 4.425, 13.046], [-8.997, 1.746, 13.073], [-3.316, 1.742, 13.082], [-1.538, 4.463, 13.137], [-6.176, 3.909, 15.809], [-1.563, 3.963, 16.053], [-3.877, 1.947, 16.473], [-8.451, 1.933, 16.43], [-3.892, 3.753, 18.82], [-8.524, 3.757, 18.765], [-6.244, 0.431, 18.369], [-1.614, 0.469, 18.653], [-3.826, 1.86, 21.269], [-8.418, 1.896, 21.194], [-6.143, 3.945, 21.129], [-1.558, 3.926, 21.199], [-3.91, 3.731, 23.685], [-8.515, 3.792, 23.578], [-6.206, 0.446, 23.708], [-1.65, 0.489, 23.794]]}}], "notes_on_the_results": {"notes": ["the search could add or remove atoms at the chemical potentials given, as if from a reservoir, and the interface energy includes what that gained; had the two crystals been their only source, with pure elements left over, the same cells would give 2.07 J/m², or less if those elements reacted in turn"]}, "run_times": ["structure search with the learned potential PET-MAD (139 atoms): 538 s on 16 vCPUs (AMD EPYC).", "r²SCAN relaxation in our DFT code (139 atoms): 114 s on 16 vCPUs (AMD EPYC).", "r²SCAN single point in our DFT code (139 atoms): 327 s on 16 vCPUs (AMD EPYC)."]}